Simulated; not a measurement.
{"formula": "SrNi4Sn2", "space_group": "I4/mcm", "property": "dilute substitutional solute", "of": {"solute": "Mg"}, "method": {"name": "r²SCAN supercell, relaxed in a fixed cell and corrected for its strain", "program": "dft", "known_error": "In pure non-magnetic metals, plain r²SCAN missed 22 measured heats of solution by 0.13 eV on average and up to 0.5, 32 changes of volume by 0.6 Å³ and up to 3.8, with transition metals' the worst, and 18 bindings with a vacancy by 0.07 eV and up to 0.2, and all three heats at saturation were 0.3 to 0.7 eV too high; no compound was checked."}, "notes": ["One atom of Mg took the place of one of Sr or Ni or Sn in a supercell of 56 atoms that repeats every 11.0 Å, and the atoms were relaxed in the fixed cell. Each of three unlike sites was calculated.", "The values leave out spin–orbit coupling."], "caution": "Some of these results are doubtful; see the notes after them.", "values": {"replaces": "Sr", "heat_of_solution_from_its_element_eV": 0.01, "chemical_potential_of_the_replaced_atom_for_that_heat_from_its_element_eV": -1.05, "heat_of_solution_at_saturation_eV": 0.51, "change_of_volume_Å3_per_solute_atom": -9.4}, "structure": {"cell": {"a": 7.839, "c": 7.718}, "sites": [["Sr", "4a", 0, 0, 0.25], ["Ni", "16l", 0.1345, 0.6345, 0.1615], ["Sn", "8h", 0.3392, 0.8392, 0]], "relaxed_in": "r²SCAN", "starting_structure": "a calculated one from the Materials Project"}, "ground_state": {"method": "r²SCAN", "program": "dft", "energy_above_hull_meV_per_atom": 17, "magnetic_order": "none"}, "notes_on_the_results": {"notes": ["Its heat of solution on Sr is 0.01 eV, counted from hcp Mg (space group P6_3/mmc). That is for the growth of the host that favours the solute most, with a chemical potential, counted from the element at 0 K, of −1.05 eV for Sr, in equilibrium with elemental Ni, solid Ni₃Sn₂ from the Materials Project and solid SrSn from the Materials Project. The heat would be 0.24 eV on Ni and 0.45 eV on Sn, in the growth that favours each. At saturation the heat on Sr is 0.51 eV, with chemical potentials, counted from the elements at 0 K, of −0.50 eV for Mg and −1.05 eV for Sr, in equilibrium with elemental Ni, solid Ni₃Sn₂ from the Materials Project, solid SrSn from the Materials Project and solid MgNi₂ from the Materials Project. The higher the heat at saturation, the less dissolves.", "With the Mg on Sr, relaxing moves the nearest atoms: 8 Ni by 0.03 to 0.24 Å inwards; 8 Sn by under 0.01 Å on average. The Mg stays on the site, and as nearest neighbours has 8 Ni at 2.89 to 3.10 Å and 8 Sn at 3.48 to 3.56 Å. By the cell's stress and the host's bulk modulus, each atom of Mg would shrink the crystal by 9.4 Å³, or 56% of a mean atom's volume. For the fixed cell's strain, 0.02 eV has been taken off its energy there. The solute is set against the supercell relaxed without it, which lies 0.05 eV under the undistorted crystal. This state has no moments, and no run started with one on the solute.", "On Ni the Mg would change the volume by +10.0 Å³, and has 5 Ni at 2.52 to 2.82 Å and 4 Sn at 2.73 to 2.78 Å. On Sn it would change the volume by −1.2 Å³, and has 8 Ni at 2.63 Å.", "No site between the atoms was calculated. Each cell was relaxed again after the Mg had been pushed 0.3 Å off its place, so that no symmetry could hold it. That lowered the cell's energy by 0.07 eV for the lone Mg on Sr, and the results above are for that form. A lower form may still have been missed. Zero-point motion and the entropy of vibrations are left out."]}, "run_times": {"this_property": ["Choice of a supercell: 2 s on 16 vCPUs (AMD EPYC).", "r²SCAN single point, 14 runs: from 11 s (14 atoms, 576 k-points) to 5.0 min (56 atoms, 144 k-points) on 16 vCPUs, summing to 25 min.", "r²SCAN relaxation in a fixed cell, 10 runs (56 atoms, 16 k-points): from 25 s (4 steps) to 87 s (6 steps) on 16 vCPUs, summing to 9.1 min.", "Together these used 9.1 vCPU-hours.", "Its runs, timed or not, include those on the perfect crystal, but not any shared ones behind its elements' energies and its competing phases."]}}